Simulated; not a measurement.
{"formula": "Cs2Ca2NpO6", "space_group": "C2/m", "property": "magnetic ground state among collinear orders", "method": {"name": "r²SCAN", "program": "dft", "known_error": "On compounds of Ce, Yb and the actinides in our tests, it told rightly whether a magnet has a net moment or is an antiferromagnet in 29 of 41, and gave moments to 30 of 43 that have no magnetic order."}, "notes": ["The moments are spins alone, and a site's is that within a sphere whose radius is about 0.4 of its atom's shortest bond.", "A label such as O1 counts that element's sites, in the structure's order.", "The values with spin–orbit coupling rest on a further run, with no atom moved and the spins started along c. All the others leave it out. A small change in an actinide's spin doesn't show that the coupling matters little.", "A partly filled 5f shell has several states in r²SCAN, and a calculation can end in one that is up to 0.1 eV per atom above the lowest, with another gap and another ranking of the magnetic orders.", "The moments on neptunium are the spins alone, without the orbital moment, which opposes the spin and is usually as large or larger. The real moments on neptunium, and their order, may be quite different, or they may vanish.", "r²SCAN puts the filled 5f levels of neptunium too high and the empty ones too low, so the real gap may be much wider than r²SCAN's, as it was by 1.5 to 2 eV in our tests of three dioxides.", "With spin–orbit coupling a gap in r²SCAN is usually too narrow, so it needn't be nearer the real one than the gap without."], "caution": "Some of these results are doubtful; see the notes after them.", "structure": {"cell": {"a": 6.058, "b": 10.318, "c": 7.24, "beta": 107.51}, "sites": [["Cs", "4g", 0, 0.1709, 0], ["Ca", "4h", 0, 0.3353, 0.5], ["Np", "2c", 0, 0, 0.5], ["O", "4i", 0.2352, 0, 0.3413], ["O", "8j", 0.2011, 0.1501, 0.658]], "relaxed_in": "r²SCAN", "starting_structure": "a calculated one from the Alexandria database"}, "values": {"magnetic_order": "ferromagnetic", "kind_of_order_is_decided_in_this_method": false, "net_moment_μB_per_formula_unit": 1.0, "magnetisation_T": 0.054, "site_moments_μB": {"Np": 1.04, "O1": -0.04, "O2": -0.05}, "with_spin_orbit": {"sizes_of_spin_moments_μB": {"Np": 0.95}, "net_spin_moment_μB_per_formula_unit": 0.94}, "without_it_on_the_same_k_points": {"sizes_of_spin_moments_μB": {"Np": 1.04}, "net_spin_moment_μB_per_formula_unit": 1.0}, "list_of_orders": [{"order": "parallel spins", "energy_meV_per_magnetic_atom": 0}, {"order": "spins opposed in none of the Np–Np pairs at 5.98 Å and all at 7.24 Å", "energy_meV_per_magnetic_atom": 0.0}, {"order": "spins opposed in half of the Np–Np pairs at 5.98 Å and all at 7.24 Å", "energy_meV_per_magnetic_atom": 0.3}, {"order": "spins opposed in all of the Np–Np pairs at 5.98 Å and all at 7.24 Å", "energy_meV_per_magnetic_atom": 0.3}]}, "ground_state": {"method": "r²SCAN", "program": "dft", "energy_above_hull_meV_per_atom": 50}, "notes_on_the_results": {"notes": ["By their coarse meshes of k-points, the list's energies can be several meV off.", "The lowest orders that were compared lie within 1 meV per magnetic atom of each other, so in this method the crystal would order only below about 10 K, if at all, unless other pairs of spins couple more strongly.", "The magnetic order is undecided, since the lowest states are too close to rank with confidence. One of them has opposed spins and no net moment, and the values are for another.", "This is the lowest state found from seven collinear starts. The list's distances and energies, per Np, are from rougher runs with fewer k-points, on the structure relaxed from parallel spins. With the full k-points, and relaxed only where that promised a gain, the best other state lies within 0.1 meV per Np of it. In the rougher runs, an opposed order at +0.3 meV per Np has a gap in r²SCAN that is 0.05 eV wider than parallel spins'. The list leaves out further states, from +0.3 up."]}}